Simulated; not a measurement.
{"formula": "Gd2Ti2O7", "space_group": "C2/m", "property": "magnetic ordering temperature, exchange couplings and magnons", "method": {"name": "r²SCAN fit to collinear orders' energies, with a classical Monte Carlo", "program": "The DFT code and UppASD 6.0.2", "known_error": "Our tests had too few crystals with such spins to give its error."}, "notes": ["The couplings are from the energies of collinear orders, with the relaxed crystal held. 16 runs were made, in cells of up to 22 atoms. The k-meshes have 30 to 60 points.", "The magnons are from linear spin-wave theory without anisotropy.", "The Curie–Weiss temperature is much rougher than an ordering temperature, and can have the wrong sign where couplings compete.", "A coupling's neighbours are the number of such pairs that an atom of its first site has, on average.", "With the same couplings, quantum spins S would have mean-field and Curie–Weiss temperatures (S + 1)/S times as large as these classical ones.", "The model leaves out the spins' dipolar energy, which matters where they order at a few kelvin.", "The remaining notes are on the crystal's structure and ground state.", "In a wide-gap oxide of Ti, V, Nb, Ta, Mo or W, the gap in r²SCAN is typically 0 to 15% below the measured edge of absorption, by our tests.", "r²SCAN can choose the wrong magnetic order, or give one to a crystal that really has none."], "values": {"neel_temperature_K": 4.7, "mean_field_temperature_K": 10, "curie_weiss_temperature_K": -10, "model_keeps_the_order": true, "magnon_bandwidth_meV": 0.74, "fastest_magnon_speed_km_per_s": 0.33, "slowest_magnon_speed_km_per_s": 0.07, "mean_spins_with_what_they_induce_μB": {"Gd": 7.0}, "chief_couplings": [{"pair": "Gd–Gd", "distance_Å": 3.63, "neighbours": 3, "spins": "opposed", "J_meV": -0.86}, {"pair": "Gd–Gd", "distance_Å": 5.22, "neighbours": 2, "spins": "parallel", "J_meV": 0.0}, {"pair": "Gd–Gd", "distance_Å": 5.77, "neighbours": 2, "spins": "opposed", "J_meV": 0.0}, {"pair": "Gd–Gd", "distance_Å": 5.8, "neighbours": 1, "spins": "opposed", "J_meV": 0.01}, {"pair": "Gd–Gd", "distance_Å": 6.35, "neighbours": 2, "spins": "opposed", "J_meV": -0.01}]}, "measured": ["Measured on Gd2Ti2O7 (pyrochlore, Fd-3m): Curie-Weiss temperature -10 K (approximate).", "Measured on Gd2Ti2O7 (pyrochlore, Fd-3m): Curie-Weiss temperature -9.6 K.", "Measured on Gd2Ti2O7 (Fd-3m): Curie-Weiss temperature -9.6 K (from the magnetic susceptibility, on a polycrystal).", "Measured on Gd2Ti2O7 (pyrochlore, Fd-3m): Néel temperature 1 K (upper of two magnetic transitions).", "Measured on Gd2Ti2O7 (Fd-3m): Néel temperature 1.1 K (upper of two zero-field transitions, partial order below)."], "structure": {"cell": {"a": 6.938, "b": 9.421, "c": 5.216, "beta": 101.39}, "sites": [["Gd", "4g", 0, 0.3078, 0], ["Ti", "4i", 0.2406, 0, 0.4067], ["O", "2c", 0, 0, 0.5], ["O", "4i", 0.4159, 0, 0.7219], ["O", "8j", 0.2366, 0.1607, 0.2117]], "relaxed_in": "r²SCAN", "starting_structure": "a calculated one from the Alexandria database"}, "ground_state": {"method": "r²SCAN", "program": "dft", "energy_above_hull_meV_per_atom": 44, "magnetic_order": "antiferromagnetic"}, "notes_on_the_results": {"notes": ["They are fitted to E = −Σ J e·e over pairs of unit vectors, so a positive J favours parallel spins. There are 7 couplings, out to 6.3 Å, which take in those of longer bonds. Of the couplings, 1 is too small to tell from none, and taken as none. The fit misses the energies by 0.00 meV per spin, where those energies span 2.6 meV per spin.", "All of one atom's couplings add up to: Gd +2.61 meV. In such a sum each counts as positive where it favours this order. In the model, parallel spins lie 2.6 meV per spin above this order, with the structure held.", "In the model this order is stable against every small turn, so no spiral, canting or other order lies lower.", "The remaining notes are on the crystal's structure and ground state.", "The crystal lies 44 meV per atom above another structure of this formula, one from the Materials Project in space group Fd-3m."]}, "run_times": {"this_property": ["r²SCAN single point, 8 runs (spin-polarised): from 14 s (11 atoms, 60 k-points) to 42 s (22 atoms, 30 k-points) on 4 vCPUs, summing to 3.5 min.", "r²SCAN single point, 8 runs (22 atoms, spin-polarised): from 10 s (36 k-points) to 16 s (32 k-points) on 16 vCPUs, summing to 96 s.", "UppASD, classical Heisenberg Monte Carlo temperature scan with the model's ground state and spin waves (2 spins and 10 couplings per cell, supercells of some thousands of spins): 23 s on 16 vCPUs (AMD EPYC).", "Together these used 46 vCPU-minutes."]}}